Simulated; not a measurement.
{"formula": "YCoO3", "space_group": "Pnma", "property": "point defect", "of": {"defect": "Mg on Y's site"}, "method": {"name": "r²SCAN supercell at one k-point, searched from several starting structures in PBEsol, corrected for its size, and set against HSE06's band edges", "program": "VASP 6.6.1, with our DFT code for the band edges and the permittivity, and pydefect 0.10.1 for the correction", "known_error": "Twenty-four acceptors' levels were 0.26 eV from measured ones on average, and mostly too deep, and localised holes were up to 0.8 eV too deep; formation energies were 0.5 eV off for Schottky and Frenkel pairs, nearly all in halides, and a like calculation of neutral oxygen vacancies was 0.8 eV off."}, "notes": ["Charges from +1 to −1 were calculated, in a supercell of 80 atoms whose images lie 10.3 Å apart. There, at one mean-value k-point, away from Γ, VASP relaxed eight defect structures with PBEsol, and then, with r²SCAN, the best at each charge that the defect held. A relaxation stops, often at its first step in the second functional, once it is predicted to gain under 4 meV more in the first or 8 meV in the second, and that gain is counted. One that runs out of steps may have up to 50 meV left. The size correction (after Kumagai and Oba) uses a static permittivity of 16.7 to 17.5 by axis.", "Only the nearest neighbours are listed, so longer bonds may be left out. The host's Co may turn high-spin beside a defect, which wasn't sought, so lower states may have been missed. HSE06 may make the gap of a non-magnetic compound of Co far too wide, as it does pyrite's by over 1 eV, so levels may lie nearer one edge or both than is given. The edges' error also passes into the formation energies of charged states, and of those with a shallow or localised carrier.", "The remaining notes are on the crystal's structure and ground state.", "A real form can lie above another if it is made at high pressure or temperature. DFT can also misrank two forms, as r²SCAN puts rutile above anatase, and hcp Co above bcc."], "caution": "Some of these results are doubtful; see the notes after them.", "structure": {"cell": {"a": 5.413, "b": 7.358, "c": 5.131}, "sites": [["Y", "4c", 0.0697, 0.25, 0.4816], ["Co", "4a", 0, 0, 0], ["O", "4c", 0.4739, 0.25, 0.5968], ["O", "8d", 0.2, 0.5488, 0.6945]], "relaxed_in": "r²SCAN", "starting_structure": "a calculated one from the Materials Project"}, "values": {"host_band_gap_eV": 3.17, "stable_charges": [0, -1], "further_charges_may_be_stable": true, "transition_levels": [{"charges": "0/-1", "above_valence_band_eV": 0.32, "below_conduction_band_eV": 2.85}], "formation_energy_with_fermi_level_at_valence_band_top_eV": {"0": 2.99, "-1": 3.31}, "formation_energy_with_fermi_level_in_mid_gap_eV": 1.72, "growth_for_these_energies": {"chemical_potentials_from_elements_at_0_K_eV": {"Mg": -5.05, "Y": -8.05}, "in_equilibrium_with": ["solid Y₂O₃ from the Materials Project", "solid Co₃O₄ from the Materials Project", "solid MgCo₂O₄ from the Materials Project"]}, "unpaired_electrons": {"0": 1, "-1": 0}}, "ground_state": {"method": "r²SCAN", "program": "our DFT code", "energy_above_hull_meV_per_atom": 14, "magnetic_order": "none"}, "notes_on_the_results": {"notes": ["Aligned by the mean electrostatic potential, HSE06's valence-band top lies 1.65 eV below r²SCAN's, and its conduction-band bottom 0.54 eV above r²SCAN's, whose gap is 0.98 eV with the supercell's settings. Unless it is said below, a deep level stays put while those edges move, so its depth changes by that edge's shift.", "At the level (0/−1) the hole is localised on and around one Co (one with 6 O neighbours). Its energy is taken from the orbital that it empties, in the distorted cell with that orbital filled, since r²SCAN would spread it out, and moves with the valence-band top from r²SCAN to HSE06. In our tests holes that spread this far over their neighbours came out 0.2 to 0.3 eV too deep in a cell of the usual size. So this acceptor may really be shallow. It isn't known whether the defect can turn positive, since no starting structure put a second hole into the first one's distortion.", "At a charge of −1, it has 7 O at 2.03 to 2.66 Å, where Y had 8 O at 2.22 to 2.55 Å (of which 1 O is now 2.65 Å away). At a charge of 0 the defect has the localised hole. 32% of its orbital is on one Co, with 28% on another Co and 7% on one O nearby. The first Co's 6 bonds to O, of 1.91 to 1.97 Å, shorten by 0.01 Å.", "By these energies the crystal can't form from O₂ at 1000 K and 1 bar (−1.10 eV for O), so the growth that needs the least of that gas is taken, whether or not it is the best.", "The following capture's numbers are only for information, and aren't settled, since the carrier is loosely trapped, and in GaN such a one's emission came out 0.8 eV too low. At a charge of 0 the defect can capture an electron from the conduction-band bottom, which frees 2.85 eV. The atoms then move, by 0.8 amu^½ Å in mass-weighted distance, and give 0.18 eV to phonons, so the emission peaks at 2.67 eV. Of that relaxation, 0.10 eV is the correction for the cell's size, mostly for the ions' polarisation beyond it. The motion and its forces are only those within the cell. They relax too little within the cell for the phonons' energy to be told from noise, but by a classical estimate the band is 0.23 eV wide at half its height at 300 K. As it came, that energy is 52 meV, for a Huang–Rhys factor of 3.4, which is only for information. The two states' parabolas cross 10.0 eV up, which is the classical barrier to capture without light. Any error in HSE06's gap passes into these energies.", "Whether the perfect crystal traps a hole as deeply isn't known.", "The remaining notes are on the crystal's structure and ground state.", "The crystal lies 14 meV per atom above another structure of this formula, one from our own calculations in space group P2_1/m.", "At its size, the gap in r²SCAN is typically 20 to 40% too narrow, by our tests, and can be under half the real one."]}, "run_times": {"this_property": ["Our DFT code, r²SCAN single point, 2 runs (20 atoms): 9 s (54 k-points) and 15 s (200 k-points) on 4 vCPUs (AMD EPYC).", "Our DFT code, HSE06 single point with band energies (20 atoms, 90 k-points, bands at 4 k-points): 3.4 min on 16 vCPUs (AMD EPYC).", "Our DFT code, r²SCAN single point with band energies (20 atoms, 96 k-points, bands at 4 k-points): 21 s on 4 vCPUs (AMD EPYC).", "Our DFT code, r²SCAN DFPT Γ-point phonons, permittivity and Born charges with their ground state (20 atoms, 120 k-points, further k-points of its own for the field's response): 3.2 min on 16 vCPUs (AMD EPYC).", "pydefect, finite-size charge corrections, 13 runs: 2 to 4 s each on 4 vCPUs (Intel Xeon), summing to 37 s.", "Its runs, timed or not, include those on the perfect crystal, and any on an element, but not those behind its hull of competing phases."]}}